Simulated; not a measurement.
{"formula": "Zn2PtO4", "space_group": "Imma", "property": "effective masses", "method": {"name": "r²SCAN without spin–orbit coupling or phonons, as the bare bands' conductivity masses, averaged over each edge's carriers at 300 K", "program": "The DFT code and BoltzTraP2 26.3.1"}, "notes": ["A carrier's mass is the harmonic mean over directions.", "The distance to the next band is the least at one k-point, among the states within 0.1 eV of the edge.", "Spin–orbit coupling on its heavy atoms can change the masses markedly.", "Coordinates of k are in the reciprocal axes of the conventional cell.", "The remaining notes are on the crystal's structure and ground state.", "The gap of an oxide of Zn, Cd, In or tetravalent Sn in r²SCAN is often half the real one."], "caution": "Some of these results are doubtful; see the notes after them.", "structure": {"cell": {"a": 5.882, "b": 6.129, "c": 8.672}, "sites": [["Zn", "4c", 0.25, 0.25, 0.25], ["Zn", "4e", 0, 0.25, 0.6487], ["Pt", "4a", 0, 0, 0], ["O", "8h", 0, 0.0183, 0.233], ["O", "8i", 0.2271, 0.25, 0.9989]], "relaxed_in": "r²SCAN", "starting_structure": "a calculated one from the Materials Project"}, "values": {"electron_mass_mₑ": 0.47, "electron_masses_by_direction_mₑ": {"along c": 0.43, "along a": 0.43, "along b": 0.6}, "electron_density_of_states_mass_mₑ": 0.47, "effective_density_of_conduction_states_at_300_K_per_cm3": 8e+18, "conduction_bottom_at": "zone-boundary point k = (0, 0, 1)", "distance_to_the_next_conduction_band_eV": 0.99, "hole_mass_mₑ": 1.6, "hole_masses_by_direction_mₑ": {"along a": 0.86, "along c": 2.1, "along b": 4.3}, "hole_density_of_states_mass_mₑ": 1.9, "effective_density_of_valence_states_at_300_K_per_cm3": 6.5e+19, "valence_top_at": "Γ", "distance_to_the_next_valence_band_eV": 0.28}, "ground_state": {"method": "r²SCAN", "program": "dft", "energy_above_hull_meV_per_atom": 13, "magnetic_order": "none"}, "notes_on_the_results": {"notes": ["The gap of these bands, 1.00 eV, is well under HSE06's with spin–orbit coupling, 2.45, so their edges may be other states than the real ones, or have other shapes.", "The remaining notes are on the crystal's structure and ground state.", "The crystal lies 13 meV per atom above another structure of this formula, one built by analogy with a form of Zn₂TiO₄, in space group P4_322."], "on_the_method": {"known_error": "These bands' gap is far from HSE06's, which our tests don't cover, and a light band's mass can then be off by a factor of two or more."}}, "run_times": {"this_property": ["r²SCAN single point with band energies, 2 runs (14 atoms, 4×4×4 k-mesh): 15 s (bands at 31 k-points) and 17 s (bands at 64 k-points) on 4 vCPUs (AMD EPYC).", "r²SCAN single point with band energies, 4 runs (14 atoms, 4×4×4 k-mesh): from 9 s (bands at 253 k-points) to 14 s (bands at 320 k-points) on 16 vCPUs (AMD EPYC), summing to 46 s.", "BoltzTraP2, band interpolation and Boltzmann transport (14 atoms, 4 bands, 589 irreducible k-points): 36 s on 4 vCPUs (AMD EPYC).", "Together these used 17 vCPU-minutes."]}}